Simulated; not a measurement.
{"material": "amorphous Ga₀.₆Al₀.₄O₁.₅ on 3C-SiC", "family": "amorphous insulators on silicon, germanium and other cubic channels", "design": {"channel": "3C-SiC", "host": "Ga", "guest": "Al", "share": 0.4, "nitrogen": 0}, "what": "one periodic stack of amorphous Ga₀.₆Al₀.₄O₁.₅ and 3C-SiC(001), with two interfaces", "formula": "Al16Ga24C60O80Si70", "method": "A stack is periodic, with two abrupt interfaces on 3C-SiC(001), and has no native oxide, interlayer, hydrogen or fixed charge. Both of the channel's faces end in Si. The insulator has just enough extra anions to take the electrons of the faces' cut bonds. The insulator was melted and quenched between the faces by the learned potential PET-MAD, with every mass set to 25 u, under restraints that keep the channel whole, its back bonds free of anions, the anions apart and the film unpolarised. Then r²SCAN relaxed it for up to about eight steps at one k-point, with the channel's inner planes held, and lined up the two sides by the potentials at their atoms. The insulator's edges are medians over 6 cells of the glass alone, which PET-MAD quenched and r²SCAN relaxed. They are from PBE0 with 1/ε∞ of exact exchange, in one snapshot of PET-MAD's zero-point and 300 K vibrations. The channel's edges are HSE06's at r²SCAN's lattice, with the valence edge raised as spin–orbit coupling raises r²SCAN's. The code is our DFT code, but for the channel's lattice and spin–orbit shift and the glass's ε∞, which are VASP's.", "check_against_measurements": {"summary": "This method failed its check, against internal photoemission from one group on 12 channels and photoemission from seven groups on silicon. Between channels, a change in the insulator's conduction edge over the channel's valence edge was 0.68 eV off (root mean square), where 0.5 was allowed and predicting no change gives 0.70. A change of insulator was 0.69 eV off for electrons, against 0.64, and 0.87 for holes, against 0.92. Without silica, both were about twice as far off as predicting no change. Against internal photoemission, the conduction edges of insulators other than silica lay 0.5 eV too low on silicon, on average, and 0.5 eV too high on germanium. Barriers for holes were 0.7 eV too high on average, and Al₂O₃'s and HfO₂'s on silicon 0.9 to 2.3 eV too high. Nine of the alloy channels weren't compared, SiGe among them. The channel's gap, which the barrier for electrons subtracts, is unchecked, as are the density, the permittivity and the bonds.", "properties": {}}, "caveats": ["The potential feels no long-range field, and it sets where the ions near the interface end up, and so the interface's dipole. Melting eight pairs again in r²SCAN moved their mean barriers by up to 0.7 eV, and the standard errors leave that out.", "A stack has a gap if r²SCAN gives it over 0.3 eV at its one k-point. The others are averaged in, and the mean is unsound if they are the majority.", "By our own rule, a cell is partly crystallised if its cations' strongest Bragg peak is over half a perfect crystal's. Glassy ones have 0.15 to 0.4 of it, and some lie between.", "The hybrid's gaps of these glasses can miss those of real films by about 2 eV either way. Silica's is 9.9 eV against a measured 8.9 (Afanas'ev and Stesmans, 2000)."], "this_stack": {"electron_barrier_ev": 0.465, "hole_barrier_ev": 2.698, "r2scan_gap_at_one_k_point_ev": 2.095}, "mean_of_all_stacks": {"electron_barrier_ev": 0.498, "hole_barrier_ev": 2.665, "percent_with_a_gap": 100.0}, "partly_crystallised": false, "strongest_bragg_peak_of_the_cations": 0.4, "mean_atom_of_the_channel_faces": {"bonds_to_insulator_anions": 2.0, "bonds_to_insulator_cations": 0.0, "bonds_along_the_face": 0.0, "share_with_under_four_bonds": 0.0}, "largest_force_left_ev_angstrom": 0.079, "quench_ps": 14.4, "structure_from_learned_potential": {"lattice_angstrom": [[8.708, 4.354, 0.0], [-4.354, 8.708, 0.0], [0.0, 0.0, 30.225]], "sites_fractional": [["Si", 0.0336, 0.0021, 0.4408], ["Si", 0.313, 0.1044, 0.4286], ["Si", 0.2219, 0.4075, 0.4322], ["Si", 0.4975, 0.4999, 0.4262], ["Si", 0.4059, 0.7993, 0.4248], ["Si", 0.6739, 0.9059, 0.4368], ["Si", 0.5881, 0.1988, 0.4278], ["Si", 0.881, 0.2849, 0.4386], ["Si", 0.7702, 0.6016, 0.4357], ["Si", 0.1266, 0.7008, 0.434], ["C", 0.2528, 0.2542, 0.3955], ["C", 0.3527, 0.9524, 0.3931], ["C", 0.4514, 0.649, 0.3913], ["C", 0.5473, 0.3489, 0.3928], ["C", 0.6461, 0.0488, 0.3951], ["C", 0.7458, 0.7562, 0.3988], ["C", 0.8516, 0.4496, 0.4025], ["C", 0.9511, 0.1442, 0.4015], ["C", 0.0544, 0.8491, 0.4011], ["C", 0.1544, 0.5508, 0.3965], ["Si", 0.0986, 0.2009, 0.3618], ["Si", 0.1993, 0.9004, 0.3601], ["Si", 0.2996, 0.5998, 0.3582], ["Si", 0.3989, 0.3002, 0.3581], ["Si", 0.5015, 0.0002, 0.3582], ["Si", 0.6032, 0.7026, 0.359], ["Si", 0.7025, 0.3994, 0.3606], ["Si", 0.8015, 0.0968, 0.3617], ["Si", 0.8998, 0.8012, 0.3633], ["Si", 0.9997, 0.4999, 0.3626], ["C", 0.15, 0.05, 0.3241], ["C", 0.45, 0.15, 0.3241], ["C", 0.35, 0.45, 0.3241], ["C", 0.65, 0.55, 0.3241], ["C", 0.55, 0.85, 0.3241], ["C", 0.85, 0.95, 0.3241], ["C", 0.75, 0.25, 0.3241], ["C", 0.05, 0.35, 0.3241], ["C", 0.95, 0.65, 0.3241], ["C", 0.25, 0.75, 0.3241], ["Si", 0.0, 0.0, 0.2881], ["Si", 0.3, 0.1, 0.2881], ["Si", 0.2, 0.4, 0.2881], ["Si", 0.5, 0.5, 0.2881], ["Si", 0.4, 0.8, 0.2881], ["Si", 0.7, 0.9, 0.2881], ["Si", 0.6, 0.2, 0.2881], ["Si", 0.9, 0.3, 0.2881], ["Si", 0.8, 0.6, 0.2881], ["Si", 0.1, 0.7, 0.2881], ["C", 0.25, 0.25, 0.2521], ["C", 0.35, 0.95, 0.2521], ["C", 0.45, 0.65, 0.2521], ["C", 0.55, 0.35, 0.2521], ["C", 0.65, 0.05, 0.2521], ["C", 0.75, 0.75, 0.2521], ["C", 0.85, 0.45, 0.2521], ["C", 0.95, 0.15, 0.2521], ["C", 0.05, 0.85, 0.2521], ["C", 0.15, 0.55, 0.2521], ["Si", 0.1, 0.2, 0.2161], ["Si", 0.2, 0.9, 0.2161], ["Si", 0.3, 0.6, 0.2161], ["Si", 0.4, 0.3, 0.2161], ["Si", 0.5, 1.0, 0.2161], ["Si", 0.6, 0.7, 0.2161], ["Si", 0.7, 0.4, 0.2161], ["Si", 0.8, 0.1, 0.2161], ["Si", 0.9, 0.8, 0.2161], ["Si", 1.0, 0.5, 0.2161], ["C", 0.15, 0.05, 0.1801], ["C", 0.45, 0.15, 0.1801], ["C", 0.35, 0.45, 0.1801], ["C", 0.65, 0.55, 0.1801], ["C", 0.55, 0.85, 0.1801], ["C", 0.85, 0.95, 0.1801], ["C", 0.75, 0.25, 0.1801], ["C", 0.05, 0.35, 0.1801], ["C", 0.95, 0.65, 0.1801], ["C", 0.25, 0.75, 0.1801], ["Si", 0.0, 0.0, 0.1441], ["Si", 0.3, 0.1, 0.1441], ["Si", 0.2, 0.4, 0.1441], ["Si", 0.5, 0.5, 0.1441], ["Si", 0.4, 0.8, 0.1441], ["Si", 0.7, 0.9, 0.1441], ["Si", 0.6, 0.2, 0.1441], ["Si", 0.9, 0.3, 0.1441], ["Si", 0.8, 0.6, 0.1441], ["Si", 0.1, 0.7, 0.1441], ["C", 0.25, 0.25, 0.108], ["C", 0.35, 0.95, 0.108], ["C", 0.45, 0.65, 0.108], ["C", 0.55, 0.35, 0.108], ["C", 0.65, 0.05, 0.108], ["C", 0.75, 0.75, 0.108], ["C", 0.85, 0.45, 0.108], ["C", 0.95, 0.15, 0.108], ["C", 0.05, 0.85, 0.108], ["C", 0.15, 0.55, 0.108], ["Si", 0.1006, 0.2008, 0.0729], ["Si", 0.2027, 0.9029, 0.0711], ["Si", 0.3004, 0.6027, 0.0733], ["Si", 0.3968, 0.2998, 0.0723], ["Si", 0.4933, 0.0004, 0.0699], ["Si", 0.6032, 0.7014, 0.0701], ["Si", 0.7026, 0.4009, 0.0726], ["Si", 0.7983, 0.0969, 0.0724], ["Si", 0.8961, 0.7982, 0.071], ["Si", 0.9995, 0.5005, 0.0734], ["C", 0.1485, 0.0544, 0.0355], ["C", 0.4378, 0.152, 0.0329], ["C", 0.3512, 0.4539, 0.0386], ["C", 0.6612, 0.5499, 0.0338], ["C", 0.5437, 0.8506, 0.0324], ["C", 0.8417, 0.9464, 0.0335], ["C", 0.7485, 0.2483, 0.0385], ["C", 0.0501, 0.352, 0.0381], ["C", 0.9511, 0.6467, 0.0367], ["C", 0.2524, 0.75, 0.0359], ["Si", 0.9987, 0.9973, 0.0019], ["Si", 0.2726, 0.1321, 0.9932], ["Si", 0.1956, 0.421, 0.004], ["Si", 0.5064, 0.489, 0.0038], ["Si", 0.4028, 0.7685, 0.9966], ["Si", 0.6817, 0.9255, 0.9959], ["Si", 0.5949, 0.2108, 0.0034], ["Si", 0.9033, 0.2856, 0.0041], ["Si", 0.8247, 0.5735, 0.9957], ["Si", 0.0975, 0.7061, 0.0025], ["O", 0.243, 0.0605, 0.9465], ["Ga", 0.4837, 0.5321, 0.5755], ["Ga", 0.3029, 0.4185, 0.662], ["Ga", 0.2555, 0.7843, 0.6707], ["Ga", 0.5645, 0.8684, 0.6446], ["O", 0.9141, 0.7342, 0.563], ["O", 0.0854, 0.1644, 0.6574], ["O", 0.0515, 0.8522, 0.9769], ["O", 0.0824, 0.6515, 0.4835], ["O", 0.8808, 0.1873, 0.7278], ["O", 0.9427, 0.2397, 0.4887], ["Ga", 0.774, 0.3704, 0.5768], ["O", 0.8822, 0.4495, 0.7067], ["O", 0.4649, 0.7625, 0.8715], ["Ga", 0.0239, 0.1478, 0.5998], ["Al", 0.1357, 0.3498, 0.7768], ["Al", 0.2279, 0.923, 0.8187], ["O", 0.3765, 0.2541, 0.6392], ["O", 0.5287, 0.2067, 0.8053], ["Ga", 0.2893, 0.9204, 0.582], ["O", 0.4198, 0.6719, 0.5431], ["O", 0.3062, 0.3524, 0.7961], ["O", 0.177, 0.8595, 0.8746], ["O", 0.9834, 0.0597, 0.8892], ["O", 0.4064, 0.9278, 0.7956], ["Al", 0.7726, 0.6955, 0.6062], ["O", 0.9606, 0.4979, 0.8737], ["O", 0.7147, 0.9817, 0.482], ["O", 0.6417, 0.7565, 0.7898], ["O", 0.1815, 0.9292, 0.7041], ["O", 0.6176, 0.0622, 0.6472], ["Ga", 0.8159, 0.1111, 0.5094], ["O", 0.88, 0.0432, 0.566], ["Ga", 0.2999, 0.7401, 0.8993], ["O", 0.1237, 0.4524, 0.6473], ["O", 0.4007, 0.0659, 0.5682], ["O", 0.6732, 0.8427, 0.9505], ["O", 0.0244, 0.2438, 0.8092], ["O", 0.4227, 0.3708, 0.5568], ["O", 0.4362, 0.6219, 0.7961], ["Al", 0.6047, 0.8428, 0.8986], ["O", 0.4508, 0.153, 0.4559], ["Ga", 0.821, 0.8133, 0.7959], ["Al", 0.637, 0.3278, 0.8303], ["Al", 0.1008, 0.8227, 0.7456], ["O", 0.1204, 0.539, 0.5548], ["O", 0.6164, 0.0042, 0.8698], ["O", 0.3649, 0.4594, 0.4555], ["O", 0.8881, 0.2889, 0.6199], ["Ga", 0.9481, 0.6289, 0.7006], ["O", 0.5508, 0.3504, 0.9758], ["O", 0.1538, 0.2893, 0.7234], ["Ga", 0.9096, 0.3815, 0.8302], ["Ga", 0.8655, 0.6447, 0.893], ["O", 0.8569, 0.4184, 0.9754], ["O", 0.1314, 0.6767, 0.708], ["O", 0.3927, 0.1388, 0.7176], ["Al", 0.4684, 0.0556, 0.8338], ["O", 0.4178, 0.5496, 0.6354], ["O", 0.8574, 0.6636, 0.9524], ["O", 0.4053, 0.4545, 0.7147], ["O", 0.1493, 0.5631, 0.9761], ["Al", 0.0794, 0.5955, 0.611], ["Ga", 0.0869, 0.6362, 0.8298], ["Al", 0.9427, 0.6126, 0.5205], ["Ga", 0.2465, 0.6649, 0.524], ["O", 0.7209, 0.2494, 0.4567], ["O", 0.8336, 0.6636, 0.4791], ["O", 0.8997, 0.4416, 0.5371], ["O", 0.4588, 0.6204, 0.975], ["O", 0.3531, 0.8292, 0.9499], ["O", 0.9681, 0.9613, 0.4883], ["O", 0.9176, 0.6382, 0.6396], ["Ga", 0.5085, 0.6005, 0.686], ["O", 0.183, 0.0599, 0.4582], ["O", 0.2771, 0.7504, 0.4542], ["O", 0.2365, 0.58, 0.8692], ["O", 0.7509, 0.3939, 0.7889], ["O", 0.0441, 0.4972, 0.7906], ["O", 0.9339, 0.7457, 0.8413], ["Ga", 0.209, 0.1139, 0.6998], ["O", 0.609, 0.2862, 0.7124], ["O", 0.6912, 0.2099, 0.5533], ["O", 0.1274, 0.3856, 0.4736], ["O", 0.109, 0.9801, 0.5956], ["Al", 0.0669, 0.3618, 0.5268], ["O", 0.5327, 0.8367, 0.4557], ["Ga", 0.4403, 0.2946, 0.7522], ["O", 0.9502, 0.1441, 0.9777], ["Al", 0.7722, 0.3284, 0.734], ["O", 0.6268, 0.5395, 0.4561], ["O", 0.2926, 0.0731, 0.853], ["O", 0.1938, 0.7265, 0.6174], ["Al", 0.1602, 0.0329, 0.8963], ["O", 0.2421, 0.2906, 0.975], ["Al", 0.4627, 0.7778, 0.7685], ["Ga", 0.9518, 0.1014, 0.7757], ["O", 0.5418, 0.4667, 0.8517], ["O", 0.098, 0.9855, 0.7798], ["O", 0.6807, 0.5375, 0.5874], ["Al", 0.5105, 0.1822, 0.6736], ["O", 0.6537, 0.7057, 0.663], ["O", 0.8186, 0.0039, 0.8065], ["O", 0.9172, 0.7738, 0.7438], ["O", 0.6443, 0.0791, 0.9749], ["Al", 0.573, 0.6505, 0.8361], ["Ga", 0.0159, 0.8971, 0.5477], ["Ga", 0.6912, 0.052, 0.5886], ["O", 0.1978, 0.8431, 0.5337], ["Al", 0.3406, 0.2304, 0.577], ["O", 0.7723, 0.2613, 0.8616], ["Ga", 0.8155, 0.0762, 0.8653], ["Ga", 0.9973, 0.3231, 0.6748], ["O", 0.6812, 0.8589, 0.5957], ["Ga", 0.3574, 0.4926, 0.8319], ["O", 0.3833, 0.8906, 0.6374], ["O", 0.1509, 0.2504, 0.5646], ["O", 0.1901, 0.7566, 0.7933], ["O", 0.6988, 0.702, 0.8748], ["O", 0.4258, 0.7543, 0.7122]]}, "structure_after_r2scan": {"lattice_angstrom": [[8.708, 4.354, 0.0], [-4.354, 8.708, 0.0], [0.0, 0.0, 30.225]], "sites_fractional": [["Si", 0.0342, 0.0002, 0.4401], ["Si", 0.3132, 0.1037, 0.428], ["Si", 0.2213, 0.4064, 0.4314], ["Si", 0.4971, 0.4997, 0.4258], ["Si", 0.4067, 0.7995, 0.4245], ["Si", 0.6752, 0.9048, 0.4365], ["Si", 0.5884, 0.1983, 0.4276], ["Si", 0.8817, 0.2833, 0.4385], ["Si", 0.7718, 0.5993, 0.4355], ["Si", 0.1274, 0.6999, 0.4335], ["C", 0.2532, 0.2536, 0.3952], ["C", 0.3531, 0.952, 0.3929], ["C", 0.4514, 0.649, 0.3912], ["C", 0.5475, 0.3486, 0.3929], ["C", 0.6467, 0.0482, 0.3952], ["C", 0.7471, 0.7551, 0.3992], ["C", 0.8519, 0.448, 0.4024], ["C", 0.9517, 0.1431, 0.4016], ["C", 0.0552, 0.8479, 0.4008], ["C", 0.1544, 0.5502, 0.3963], ["Si", 0.0988, 0.2004, 0.3617], ["Si", 0.1999, 0.9001, 0.36], ["Si", 0.2999, 0.5998, 0.3582], ["Si", 0.3993, 0.3003, 0.3581], ["Si", 0.5019, 0.0001, 0.3582], ["Si", 0.6034, 0.7024, 0.3592], ["Si", 0.7025, 0.399, 0.3607], ["Si", 0.8015, 0.0969, 0.3617], ["Si", 0.9003, 0.8005, 0.3632], ["Si", 0.9997, 0.4995, 0.3625], ["C", 0.15, 0.05, 0.3241], ["C", 0.45, 0.15, 0.3241], ["C", 0.35, 0.45, 0.3241], ["C", 0.65, 0.55, 0.3241], ["C", 0.55, 0.85, 0.3241], ["C", 0.85, 0.95, 0.3241], ["C", 0.75, 0.25, 0.3241], ["C", 0.05, 0.35, 0.3241], ["C", 0.95, 0.65, 0.3241], ["C", 0.25, 0.75, 0.3241], ["Si", 0.0, 0.0, 0.2881], ["Si", 0.3, 0.1, 0.2881], ["Si", 0.2, 0.4, 0.2881], ["Si", 0.5, 0.5, 0.2881], ["Si", 0.4, 0.8, 0.2881], ["Si", 0.7, 0.9, 0.2881], ["Si", 0.6, 0.2, 0.2881], ["Si", 0.9, 0.3, 0.2881], ["Si", 0.8, 0.6, 0.2881], ["Si", 0.1, 0.7, 0.2881], ["C", 0.25, 0.25, 0.2521], ["C", 0.35, 0.95, 0.2521], ["C", 0.45, 0.65, 0.2521], ["C", 0.55, 0.35, 0.2521], ["C", 0.65, 0.05, 0.2521], ["C", 0.75, 0.75, 0.2521], ["C", 0.85, 0.45, 0.2521], ["C", 0.95, 0.15, 0.2521], ["C", 0.05, 0.85, 0.2521], ["C", 0.15, 0.55, 0.2521], ["Si", 0.1, 0.2, 0.2161], ["Si", 0.2, 0.9, 0.2161], ["Si", 0.3, 0.6, 0.2161], ["Si", 0.4, 0.3, 0.2161], ["Si", 0.5, 1.0, 0.2161], ["Si", 0.6, 0.7, 0.2161], ["Si", 0.7, 0.4, 0.2161], ["Si", 0.8, 0.1, 0.2161], ["Si", 0.9, 0.8, 0.2161], ["Si", 1.0, 0.5, 0.2161], ["C", 0.15, 0.05, 0.1801], ["C", 0.45, 0.15, 0.1801], ["C", 0.35, 0.45, 0.1801], ["C", 0.65, 0.55, 0.1801], ["C", 0.55, 0.85, 0.1801], ["C", 0.85, 0.95, 0.1801], ["C", 0.75, 0.25, 0.1801], ["C", 0.05, 0.35, 0.1801], ["C", 0.95, 0.65, 0.1801], ["C", 0.25, 0.75, 0.1801], ["Si", 0.0, 0.0, 0.1441], ["Si", 0.3, 0.1, 0.1441], ["Si", 0.2, 0.4, 0.1441], ["Si", 0.5, 0.5, 0.1441], ["Si", 0.4, 0.8, 0.1441], ["Si", 0.7, 0.9, 0.1441], ["Si", 0.6, 0.2, 0.1441], ["Si", 0.9, 0.3, 0.1441], ["Si", 0.8, 0.6, 0.1441], ["Si", 0.1, 0.7, 0.1441], ["C", 0.25, 0.25, 0.108], ["C", 0.35, 0.95, 0.108], ["C", 0.45, 0.65, 0.108], ["C", 0.55, 0.35, 0.108], ["C", 0.65, 0.05, 0.108], ["C", 0.75, 0.75, 0.108], ["C", 0.85, 0.45, 0.108], ["C", 0.95, 0.15, 0.108], ["C", 0.05, 0.85, 0.108], ["C", 0.15, 0.55, 0.108], ["Si", 0.1007, 0.2009, 0.0727], ["Si", 0.2029, 0.9029, 0.0709], ["Si", 0.3007, 0.6027, 0.073], ["Si", 0.3964, 0.2998, 0.0721], ["Si", 0.4939, 0.0005, 0.0699], ["Si", 0.6032, 0.701, 0.07], ["Si", 0.7028, 0.4008, 0.0725], ["Si", 0.7982, 0.0974, 0.0724], ["Si", 0.8964, 0.7982, 0.071], ["Si", 0.9995, 0.5001, 0.0733], ["C", 0.1488, 0.0544, 0.0355], ["C", 0.4378, 0.1518, 0.0329], ["C", 0.3509, 0.4537, 0.0383], ["C", 0.6605, 0.5496, 0.0337], ["C", 0.5454, 0.8508, 0.0322], ["C", 0.8424, 0.9469, 0.0336], ["C", 0.7484, 0.2484, 0.0383], ["C", 0.0499, 0.3519, 0.0378], ["C", 0.9508, 0.6465, 0.0367], ["C", 0.2533, 0.7507, 0.0351], ["Si", 0.9989, 0.9977, 0.0019], ["Si", 0.2734, 0.1315, 0.9936], ["Si", 0.1957, 0.4196, 0.0037], ["Si", 0.5058, 0.4891, 0.0037], ["Si", 0.4055, 0.7704, 0.9965], ["Si", 0.6841, 0.9262, 0.996], ["Si", 0.5947, 0.2107, 0.0034], ["Si", 0.903, 0.2859, 0.004], ["Si", 0.8239, 0.5727, 0.9961], ["Si", 0.0972, 0.705, 0.0025], ["O", 0.2438, 0.0577, 0.947], ["Ga", 0.4913, 0.5259, 0.5733], ["Ga", 0.3135, 0.4146, 0.659], ["Ga", 0.2615, 0.7809, 0.6721], ["Ga", 0.5716, 0.8633, 0.6454], ["O", 0.9192, 0.7298, 0.5629], ["O", 0.0978, 0.1629, 0.657], ["O", 0.052, 0.8518, 0.9771], ["O", 0.085, 0.6513, 0.4834], ["O", 0.8832, 0.1821, 0.729], ["O", 0.9422, 0.2386, 0.4894], ["Ga", 0.7806, 0.3642, 0.5777], ["O", 0.8873, 0.4448, 0.7063], ["O", 0.4656, 0.7624, 0.8701], ["Ga", 0.0311, 0.1422, 0.6002], ["Al", 0.1381, 0.3496, 0.7777], ["Al", 0.2308, 0.9202, 0.8192], ["O", 0.3888, 0.2508, 0.6375], ["O", 0.5313, 0.2056, 0.8054], ["Ga", 0.2918, 0.9128, 0.5836], ["O", 0.4263, 0.6643, 0.5409], ["O", 0.31, 0.3536, 0.7952], ["O", 0.1793, 0.8557, 0.8752], ["O", 0.9851, 0.0551, 0.8885], ["O", 0.4083, 0.9272, 0.795], ["Al", 0.7799, 0.6902, 0.6059], ["O", 0.9615, 0.5006, 0.8739], ["O", 0.719, 0.9765, 0.4821], ["O", 0.6443, 0.755, 0.7897], ["O", 0.1851, 0.9251, 0.7047], ["O", 0.6248, 0.0567, 0.6482], ["Ga", 0.8182, 0.1069, 0.5091], ["O", 0.8849, 0.0394, 0.5658], ["Ga", 0.3045, 0.7389, 0.9002], ["O", 0.1328, 0.4493, 0.6469], ["O", 0.4016, 0.0576, 0.5681], ["O", 0.6816, 0.8455, 0.95], ["O", 0.0282, 0.2434, 0.8104], ["O", 0.4279, 0.3645, 0.5553], ["O", 0.44, 0.6188, 0.7959], ["Al", 0.6012, 0.8425, 0.9002], ["O", 0.4509, 0.152, 0.4553], ["Ga", 0.8231, 0.8125, 0.7964], ["Al", 0.6405, 0.326, 0.8308], ["Al", 0.1026, 0.8198, 0.7462], ["O", 0.1276, 0.5362, 0.5542], ["O", 0.6156, 0.0036, 0.8702], ["O", 0.364, 0.4593, 0.455], ["O", 0.8952, 0.2822, 0.6206], ["Ga", 0.9517, 0.6258, 0.7008], ["O", 0.5503, 0.3504, 0.9758], ["O", 0.1517, 0.284, 0.7249], ["Ga", 0.9129, 0.3801, 0.8315], ["Ga", 0.8655, 0.6471, 0.8938], ["O", 0.8562, 0.4182, 0.9752], ["O", 0.1339, 0.674, 0.7088], ["O", 0.3952, 0.139, 0.7172], ["Al", 0.4698, 0.0542, 0.8338], ["O", 0.4286, 0.546, 0.6336], ["O", 0.858, 0.6619, 0.9526], ["O", 0.4103, 0.4504, 0.7128], ["O", 0.1498, 0.5622, 0.9759], ["Al", 0.0872, 0.5925, 0.6105], ["Ga", 0.0892, 0.6355, 0.8311], ["Al", 0.9491, 0.6071, 0.5207], ["Ga", 0.2525, 0.6613, 0.5218], ["O", 0.7218, 0.2462, 0.4567], ["O", 0.8372, 0.6529, 0.4797], ["O", 0.9075, 0.4373, 0.5394], ["O", 0.4585, 0.6207, 0.9747], ["O", 0.3699, 0.8339, 0.9483], ["O", 0.9718, 0.9584, 0.4883], ["O", 0.9246, 0.6338, 0.6394], ["Ga", 0.5134, 0.5964, 0.6856], ["O", 0.1831, 0.0593, 0.4574], ["O", 0.2779, 0.7507, 0.454], ["O", 0.2406, 0.579, 0.8694], ["O", 0.7549, 0.3921, 0.7893], ["O", 0.0474, 0.4969, 0.7914], ["O", 0.9356, 0.7453, 0.8415], ["Ga", 0.2105, 0.11, 0.702], ["O", 0.6142, 0.2827, 0.7126], ["O", 0.6949, 0.2051, 0.555], ["O", 0.1264, 0.3833, 0.473], ["O", 0.1106, 0.9724, 0.5964], ["Al", 0.0715, 0.356, 0.5264], ["O", 0.5332, 0.8376, 0.4553], ["Ga", 0.4446, 0.2938, 0.7518], ["O", 0.9503, 0.1444, 0.9775], ["Al", 0.7774, 0.3249, 0.7345], ["O", 0.6269, 0.5393, 0.4554], ["O", 0.2943, 0.0696, 0.8533], ["O", 0.2023, 0.7224, 0.6186], ["Al", 0.1615, 0.0292, 0.8971], ["O", 0.2422, 0.2892, 0.9746], ["Al", 0.4652, 0.7754, 0.7689], ["Ga", 0.9552, 0.1, 0.7774], ["O", 0.5459, 0.4658, 0.8519], ["O", 0.1015, 0.9838, 0.7801], ["O", 0.6873, 0.5321, 0.5874], ["Al", 0.5161, 0.178, 0.6738], ["O", 0.6603, 0.7009, 0.664], ["O", 0.8207, 0.0023, 0.8075], ["O", 0.9193, 0.7717, 0.744], ["O", 0.6434, 0.0792, 0.9748], ["Al", 0.576, 0.65, 0.8363], ["Ga", 0.0203, 0.8929, 0.5469], ["Ga", 0.7011, 0.0467, 0.59], ["O", 0.2023, 0.8367, 0.5348], ["Al", 0.3474, 0.2236, 0.5761], ["O", 0.7758, 0.259, 0.8619], ["Ga", 0.8151, 0.0731, 0.8666], ["Ga", 0.0068, 0.3207, 0.6749], ["O", 0.6876, 0.8535, 0.5963], ["Ga", 0.3614, 0.491, 0.8323], ["O", 0.3903, 0.8875, 0.6386], ["O", 0.1566, 0.2445, 0.5641], ["O", 0.1923, 0.7546, 0.7937], ["O", 0.6993, 0.7038, 0.8752], ["O", 0.4297, 0.7487, 0.7125]]}, "definitions": "The barrier for holes is the channel's valence edge less the insulator's, and that for electrons is the insulator's conduction edge less the channel's. By our own rule, the glass's valence edge passes over one filled level for every 20 anions, which in oxides usually puts it 0.2 to 0.7 eV under the highest, and with nitrogen can put it further. Its conduction edge passes over up to as many empty levels that are spread over fewer than ten atoms.", "run_times": ["r²SCAN and HSE06 on the channel's crystal in our DFT code (8 atoms): 9 s on 16 vCPUs (AMD EPYC).", "melt, quench and vibrations of the glass with PET-MAD, 6 runs (125 atoms): 1,431 to 3,516 s each on 4 vCPUs (AMD EPYC, Intel Xeon).", "r²SCAN relaxation of the glass in our DFT code, 6 runs (125 atoms): 185 to 654 s each on 16 vCPUs (AMD EPYC, Intel Xeon).", "levels of the glass in our DFT code, once with HSE06 and twice with dielectric-dependent PBE0, 6 runs (125 atoms): 289 to 630 s each on 16 vCPUs (AMD EPYC, Intel Xeon).", "melt and quench of the insulator on the channel with PET-MAD, 10 runs (250 atoms): 720 to 1,575 s each on 16 vCPUs (AMD EPYC, Intel Xeon).", "r²SCAN relaxation of the stack in our DFT code, 10 runs (250 atoms): 101 to 225 s each on 16 vCPUs (AMD EPYC, Intel Xeon)."]}